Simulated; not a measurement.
{"formula": "CaMnGe", "space_group": "P4/nmm", "property": "quasiparticle band gap", "method": {"name": "G₀W₀ from HSE06, without phonons or spin–orbit coupling, but for the values that name the coupling", "program": "VASP 6.6.1", "known_error": "In our tests on 15 magnetic insulators of 3d metals, G₀W₀ from HSE06 was within 0.45 eV of the measured gap, mostly an optical one, in five of divalent manganese, and 0.8 to 1.8 eV too wide in the others, but in one more, which r²SCAN leaves nearly without a gap, it was 1.1 eV too narrow."}, "notes": ["Whether the gap is direct is judged in the zone of the magnetic cell, which is twice as large as the crystal's primitive cell and folds its bands.", "HSE06 can hold up moments and open a false gap in a compound that is really a metal, as many with one d electron or a mixed valence are.", "VASP gives the quasiparticle levels, in the ground state's magnetic order, and our own scripts extrapolate them in k-points and basis and interpolate them between k-points.", "The remaining notes are on the crystal's structure and ground state.", "r²SCAN can choose the wrong magnetic order, or give one to a crystal that really has none."], "caution": "The crystal's structure or ground state is in some doubt; see the notes after the results.", "values": {"band_gap_eV": 0.72, "gap_type": "indirect, but nearly direct", "least_direct_gap_eV": 0.76, "numerical_error_eV": 0.12, "band_gap_with_spin_orbit_eV": 0.72, "band_gap_in_HSE06_eV": 0.62, "quasiparticle_weight_at_valence_top": 0.74, "quasiparticle_weight_at_conduction_bottom": 0.75}, "structure": {"origin_choice": 2, "cell": {"a": 4.24, "c": 7.129}, "sites": [["Ca", "2c", 0.25, 0.25, 0.3333], ["Mn", "2a", 0.75, 0.25, 0], ["Ge", "2c", 0.25, 0.25, 0.782]], "relaxed_in": "r²SCAN", "starting_structure": "a measured one from the Crystallography Open Database"}, "ground_state": {"method": "r²SCAN", "program": "our DFT code", "energy_above_hull_meV_per_atom": 0, "band_gap_eV": 0.25, "magnetic_order": "antiferromagnetic"}, "notes_on_the_results": {"notes": ["By their charge within the atoms' spheres, the states at the top are 31% Mn d and 17% Ge p, and those at the bottom 21% Ca d and 13% Mn d. At the bottom, most of the charge lies between the spheres. In these runs HSE06's own gap is 0.62 eV. The electrons' permittivity ε∞, in the RPA on HSE06's orbitals, is 16.9 on the finest mesh, and 23.8 on the one before. The quasiparticles' weights Z are 0.74 at the top and 0.75 at the bottom.", "Convergence: meshes of 4 and 16 k-points, with the screening and the empty bands cut off at 100 eV, put the two edge states 0.56 eV apart. Extrapolating the mesh changes that by +0.01 eV, and extrapolating the basis by +0.15 eV. These steps are numerical, and only their sum is G₀W₀'s gap. The basis's effect was found by G₀W₀ from r²SCAN+U on a coarse mesh, with cutoffs of up to 330 eV, and carried to these states by a fit on their orbitals. The gap's numerical error is about ±0.12 eV, mostly from the basis.", "With spin–orbit coupling and the spins along c, the gap is 0.72 eV. The shifts are those of like states in self-consistent r²SCAN+U, at the edges' k-points and others near them in energy. That run has a U of 4 eV, starts from the collinear filling of the d orbitals, and tries no other.", "The basis's effect was found from orbitals whose gap on the coarse mesh is 0.3 eV, far from HSE06's. In our tests on three fluorides of Cu and Cr with such a difference, that effect was wrong by up to 0.6 eV, in either direction. The numerical error allows only 0.1 eV for this.", "The remaining notes are on the crystal's structure and ground state.", "Calculated moments can open a gap as narrow as this crystal's in one that is really a metal, as r²SCAN's do in TaSe₂, though a real gap may also be wider."]}, "run_times": {"this_property": ["Our DFT code, r²SCAN single point with band energies (12 atoms, 324 k-points, bands at 1 k-point, spin-polarised): 10 s on 16 vCPUs (AMD EPYC).", "Our DFT code, HSE06 single point with band energies, 9 runs (12 atoms, 36 k-points, spin-polarised): from 28 s (bands at 6 k-points) to 72 s (bands at 5 k-points) on 16 vCPUs, summing to 7.1 min.", "Our DFT code, HSE06 single point (12 atoms, 36 k-points, spin-polarised): 2.2 min on 16 vCPUs (Intel Xeon)."]}}